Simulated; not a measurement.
{"formula": "CsSbS2", "space_group": "P2_1/c", "property": "relaxed structure and ground state", "method": {"name": "PBE0", "program": "dft", "in_general": "The crystal is relaxed with density functional theory in a plane-wave PAW code, using PBE0, a hybrid functional with a quarter of exact exchange, with spin. DFT starts from a learned potential's guess (PET-MAD or PET-OMat) where that lies near the starting structure, and from the starting structure too where the guess goes far. A few collinear magnetic orders are tried wherever a moment survives, and the relaxation keeps the starting symmetry unless such an order lowers it. All this is at 0 K, for perfectly ordered crystals, without zero-point energy, spin–orbit coupling, a Hubbard U or long-range dispersion forces. Here r²SCAN relaxes each crystal first and searches its magnetic orders. PBE0 then relaxes it again on a coarser k-mesh, and its energy is corrected to the usual mesh by the change that r²SCAN shows between the two. In HSE06, where we tested it, that leaves an error of about 2 meV per atom in an insulator, and up to 20 in a metal. Where both functionals give a crystal no moments and a gap of over 0.15 eV, and r²SCAN shows that the coarser mesh displaces its structure, that is corrected in the same way.", "caveats": ["Here k is in the reciprocal axes of the conventional cell. PBE0 is meant for wide gaps. In our tests, those that it put under 5 eV were 0.5 eV too wide on average, though ZnO's and AgCl's were a little too narrow."]}, "values": {"volume_Å3_per_atom": 34.5, "density_g_per_cm3": 3.84, "formation_energy_eV_per_atom": -0.81, "band_gap_eV": 3.29, "least_direct_gap_eV": 3.44, "magnetic_order": "none"}, "structure": {"cell": {"a": 7.986, "b": 9.974, "c": 7.049, "beta": 100.55}, "sites": [["Cs", "4e", 0.1499, 0.0724, 0.2827], ["Sb", "4e", 0.3932, 0.6605, 0.3391], ["S", "4e", 0.1962, 0.7476, 0.5419], ["S", "4e", 0.3005, 0.0637, 0.8049]], "relaxed_in": "PBE0", "starting_structure": "a measured one from the Crystallography Open Database", "before_relaxation": {"space_group": "P2_1/c", "cell": {"a": 7.715, "b": 9.784, "c": 7.059, "beta": 101.44}, "sites": [["Cs", "4e", 0.1556, 0.0738, 0.2877], ["Sb", "4e", 0.3987, 0.6651, 0.3505], ["S", "4e", 0.1885, 0.7451, 0.5447], ["S", "4e", 0.3118, 0.0662, 0.8022]]}}, "measured": ["Measured at an unlisted temperature: a = 7.715 Å, b = 9.784 Å, c = 7.059 Å and β = 101.44° (Doklady Akademii Nauk SSSR 251, 603, 1980; COD 1530125). The relaxed volume is 5.7% larger. In the measured cell, the relaxed fractional coordinates put every atom within 0.10 Å of its measured place."], "notes_on_the_results": {"notes": ["Relaxed CsSbS₂: space group P2_1/c, 16 atoms in the primitive cell, 34.50 Å³ per atom, 3.84 g/cm³", "Neighbours: Cs has 8 S at 3.66 to 3.82 Å. Sb has 4 S (3 at 2.35 to 2.55 and 1 at 3.31 Å) [SbS₃ trigonal pyramid; 1 more S at 3.94 Å]. S1 has 2 Sb at 2.47 and 2.55 Å (104° apart) and 4 Cs (1 at 3.67, 2 at 3.69 and 1 at 3.70 Å). S2 has 2 Sb at 2.35 and 3.31 Å (91° apart) and 4 Cs at 3.66 to 3.82 Å. The shortest Sb–Sb distance is 3.95 Å and Cs–Sb 4.00 Å.", "Formation energy: −0.810 eV per atom, from bcc Cs (space group Im-3m), rhombohedral Sb (space group R-3m) and orthorhombic S₈ (space group Fddd).", "Magnetism: no moments.", "r²SCAN had relaxed the crystal to 33.74 Å³ per atom.", "Band gap (PBE0): 3.29 eV, indirect, from a point near k = (0.54, 0.03, −0.29) to a point near k = (0.27, 0, 0). The least direct gap is 3.44 eV, at a point near k = (0.5, 0.17, 0). On this structure r²SCAN's gap is 2.18 eV, and its least direct gap is 2.33 eV. Here k is in the reciprocal axes of the conventional cell. PBE0 is meant for wide gaps. In our tests, those that it put under 5 eV were 0.5 eV too wide on average, though ZnO's and AgCl's were a little too narrow."]}, "run_times": {"this_calculation": ["r²SCAN single point, 3 runs (16 atoms): from 8 s (12 k-points) to 27 s (72 k-points) on 4 vCPUs (Intel Xeon), summing to 51 s.", "r²SCAN single point (16 atoms, 72 k-points): 14 s on 16 vCPUs (Intel Xeon).", "r²SCAN relaxation (16 atoms, 20 k-points, 8 steps): 54 s on 4 vCPUs (Intel Xeon Platinum 8488C).", "PBE0 relaxation (16 atoms, 12 k-points, 9 steps): 90 s on 16 vCPUs (Intel Xeon).", "r²SCAN single point with band energies, 2 runs (16 atoms, 20 k-points): 14 s (bands at 64 k-points) and 32 s (bands at 66 k-points) on 16 vCPUs (Intel Xeon).", "r²SCAN single point with band energies (16 atoms, 20 k-points, bands at 10 k-points): 27 s on 4 vCPUs (Intel Xeon).", "PBE0 single point with band energies (16 atoms, 20 k-points, bands at 3 k-points): 20 s on 32 vCPUs (AMD EPYC).", "Together these used 59 vCPU-minutes."]}}